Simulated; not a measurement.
{"material": "In₀.₁₈₇₅Al₀.₈₁₂₅N/AlN on AlN(10−10)", "family": "junctions of wurtzite nitrides and oxides", "design": {"substrate": "AlN", "face": "10-10", "first": "In0.1875Al0.8125N", "second": "AlN"}, "junction": "In₀.₁₈₇₅Al₀.₈₁₂₅N/AlN on AlN(10−10)", "substrate": "AlN", "face": "10-10", "method": "VASP 6.6.1, with our DFT code for larger cells. Each layer is strained to the substrate's lattice and relaxed in r²SCAN+rVV10. Its band edges are HSE06's, plus the shift that spin–orbit coupling gives the valence edge in r²SCAN. A superlattice of the two, relaxed in r²SCAN, lines them up. An alloy's conduction edge is the centre of its lowest unfolded valley. For the first layer, our DFT code then relaxed the small cell and several random ones of 256 atoms in r²SCAN+rVV10, under the same strain, and calculated their levels in HSE06. The random cells' mean edges take the place of the small cell's. They are lined up with that cell by the mean potential at their atoms. The two programs' energies are matched at the small cell's highest filled and lowest empty levels, and our DFT code's unfolded weights are scaled to match VASP's in the small cell. The superlattice, the spin–orbit shift and the structures that are shown are the small cell's.", "check_against_measurements": {"summary": "Against ten measured wurtzite junctions, all with GaN or ZnO as one side, changes in the barrier for holes were worse than predicting none. That comes from ScAlN on GaN, which missed a second-hand value (Jin et al., 2020, as quoted by Lonergan et al., 2026) by 0.79 eV. Our DFT code gives the same barrier within 0.01, and the cause is unchecked. Scandium was left out of these rules after that was seen. The other nine missed by 0.07 on average, where their measured barriers average only 0.11 and none is over 0.25, so they miss the bar too. Of four barriers for electrons, two came out at about half the measured value, and one at over twice it. Larger barriers are unchecked, and the gaps weren't scored.", "properties": {"barrier for electrons": {"bar": "missed, with only four measured junctions against the six needed, which were 0.18 eV off on barriers that average 0.33", "least_change_taken_as_resolved": "0.35 eV"}, "barrier for holes": {"bar": "missed, with an error in a change of 0.25 eV, or 0.09 without one junction with scandium, where predicting no change has 0.17 and the bar is half of that", "least_change_taken_as_resolved": "0.35 eV"}}, "failed": {"barrier for holes, counting one junction with scandium, which was then left out of the family": "an error in a change of 0.25 eV, against a bar of 0.09 and 0.17 for predicting no change"}}, "limits": "The atoms are at rest and the interfaces abrupt. Each layer is taken as coherent and uniform, whether or not it could be grown so. This method's gaps are mostly too small, by up to about 0.3 eV in cubic III–V compounds, 0.5 in cubic II–VI ones and 0.9 in ZnO, so it can close a narrow gap that is really open. In the first layer, the small cell lines indium up in a chain, which tends to lift and split its top valence levels. That is why the edges are from larger cells. The splitting and the structures that are shown, the superlattice's too, have the chain, and aren't the random alloy's. The random cells' standard errors are only from the scatter between them, and their edges aren't known to have converged with their size. In the first layer, the highest level of some random cells is a tail state with little of Γ's weight, and their band itself lies lower. The check against measurements was made without the larger cells, so it doesn't test that step.", "definition": "A barrier is the step in energy that a carrier meets in passing from the first layer into the second, as the mean of the superlattice's two interfaces. For electrons it is the second layer's conduction edge less the first's, and for holes the first layer's valence edge less the second's.", "barriers_eV": {"HSE06": {"electrons": 1.174, "holes": 0.424}, "HSE06 with spin–orbit coupling": {"electrons": 1.174, "holes": 0.421}}, "alignment_as_calculated": "of type I, with both carriers in the first layer", "first_layer": {"material": "In0.1875Al0.8125N", "cell": "one special quasirandom structure of 32 atoms, and 6 random cells of 256 for its edges", "unstrained_a_by_Vegards_law_A": 3.184, "mean_strain_in_plane_percent": -2.66, "strain_along_growth_axis_percent": 1.98, "mean_tensile_stress_in_plane_GPa": -10.9, "mean_bond_lengths_A": {"Al–N": 1.886, "In–N": 2.081}, "band_gap_eV": {"HSE06": 4.038, "HSE06 with spin–orbit coupling": 4.041}, "standard_errors_of_the_random_cells_mean_eV": {"valence_edge": 0.018, "conduction_edge": 0.008, "gap": 0.023}, "small_cells_HSE06_valleys_above_its_own_conduction_edge_eV": {"Γ": [0.0], "U": [1.55, 1.74, 1.55], "K": [2.08], "M": [2.11, 2.64, 2.11]}, "small_cells_r2SCAN_splitting_of_top_two_valence_bands_by_strain_and_its_low_symmetry_eV": 0.429, "small_cells_own_highest_level_above_the_valence_edge_eV": 0.271, "structure_before_relaxing": {"cell_A": [[9.94, 0.0, 0.0], [0.0, 6.204, 0.0], [0.0, -3.102, 5.605]], "symbols": ["In", "N", "Al", "N", "Al", "N", "Al", "N", "In", "N", "Al", "N", "Al", "N", "In", "N", "Al", "N", "Al", "N", "Al", "N", "Al", "N", "Al", "N", "Al", "N", "Al", "N", "Al", "N"], "positions_A": [[1.242, -0.0, 1.868], [3.106, -0.0, 1.868], [3.728, 1.551, 0.934], [0.621, 1.551, 0.934], [1.242, -1.551, 4.671], [3.106, -1.551, 4.671], [3.728, -0.0, 3.736], [0.621, -0.0, 3.736], [1.242, 3.102, 1.868], [3.106, 3.102, 1.868], [3.728, 4.653, 0.934], [0.621, 4.653, 0.934], [1.242, 1.551, 4.671], [3.106, 1.551, 4.671], [3.728, 3.102, 3.736], [0.621, 3.102, 3.736], [6.212, -0.0, 1.868], [8.076, -0.0, 1.868], [8.698, 1.551, 0.934], [5.591, 1.551, 0.934], [6.212, -1.551, 4.671], [8.076, -1.551, 4.671], [8.698, -0.0, 3.736], [5.591, -0.0, 3.736], [6.212, 3.102, 1.868], [8.076, 3.102, 1.868], [8.698, 4.653, 0.934], [5.591, 4.653, 0.934], [6.212, 1.551, 4.671], [8.076, 1.551, 4.671], [8.698, 3.102, 3.736], [5.591, 3.102, 3.736]]}, "structure_after_relaxing": {"cell_A": [[9.94, 0.0, 0.0], [0.0, 6.204, 0.0], [0.0, -3.102, 5.624]], "symbols": ["In", "N", "Al", "N", "Al", "N", "Al", "N", "In", "N", "Al", "N", "Al", "N", "In", "N", "Al", "N", "Al", "N", "Al", "N", "Al", "N", "Al", "N", "Al", "N", "Al", "N", "Al", "N"], "positions_A": [[1.243, -0.0, 1.896], [3.374, 0.0, 1.906], [3.806, 1.555, 0.9], [0.463, 1.527, 0.763], [1.16, -1.534, 4.715], [3.056, -1.429, 4.8], [3.738, 0.0, 3.794], [0.558, -0.0, 3.861], [1.168, 3.102, 1.87], [3.28, 3.102, 1.731], [3.806, 4.649, 0.9], [0.463, 4.677, 0.763], [1.16, 1.534, 4.715], [3.056, 1.429, 4.8], [3.725, 3.102, 3.754], [0.587, 3.102, 3.875], [6.171, 0.0, 1.894], [8.058, -0.0, 1.918], [8.576, 1.539, 0.913], [5.687, 1.551, 0.892], [6.24, -1.538, 4.685], [8.084, -1.54, 4.696], [8.629, -0.0, 3.758], [5.623, 0.0, 3.754], [6.239, 3.102, 1.862], [8.114, 3.102, 1.897], [8.576, 4.665, 0.913], [5.687, 4.653, 0.892], [6.24, 1.538, 4.685], [8.084, 1.54, 4.696], [8.619, 3.102, 3.766], [5.829, 3.102, 3.72]]}}, "second_layer": {"material": "AlN", "cell": "four atoms", "unstrained_a_by_Vegards_law_A": 3.102, "mean_strain_in_plane_percent": 0.0, "strain_along_growth_axis_percent": 0.01, "mean_tensile_stress_in_plane_GPa": 0.0, "mean_bond_lengths_A": {"Al–N": 1.888}, "band_gap_eV": {"HSE06": 5.636, "HSE06 with spin–orbit coupling": 5.635}, "HSE06_valleys_above_conduction_edge_eV": {"Γ": [0.0], "U": [0.67, 0.67, 0.67], "K": [0.71], "M": [1.55, 1.55, 1.55]}, "r2SCAN_splitting_of_top_two_valence_bands_eV": 0.223, "structure_before_relaxing": {"cell_A": [[4.97, 0.0, 0.0], [0.0, 3.102, 0.0], [0.0, -1.551, 2.686]], "symbols": ["Al", "N", "Al", "N"], "positions_A": [[1.242, -0.0, 1.791], [3.106, -0.0, 1.791], [3.728, 1.551, 0.895], [0.621, 1.551, 0.895]]}, "structure_after_relaxing": {"cell_A": [[4.97, 0.0, 0.0], [0.0, 3.102, 0.0], [0.0, -1.551, 2.687]], "symbols": ["Al", "N", "Al", "N"], "positions_A": [[1.226, 0.0, 1.791], [3.123, -0.0, 1.791], [3.711, 1.551, 0.895], [0.638, 1.551, 0.896]]}}, "superlattice_before_relaxing": {"cell_A": [[9.94, 0.0, 0.0], [0.0, 6.204, 0.0], [0.0, 0.0, 21.994]], "symbols": ["In", "N", "Al", "N", "Al", "N", "Al", "N", "In", "N", "Al", "N", "Al", "N", "In", "N", "Al", "N", "Al", "N", "Al", "N", "Al", "N", "Al", "N", "Al", "N", "Al", "N", "Al", "N", "In", "N", "Al", "N", "Al", "N", "Al", "N", "In", "N", "Al", "N", "Al", "N", "In", "N", "Al", "N", "Al", "N", "Al", "N", "Al", "N", "Al", "N", "Al", "N", "Al", "N", "Al", "N", "Al", "N", "Al", "N", "Al", "N", "Al", "N", "Al", "N", "Al", "N", "Al", "N", "Al", "N", "Al", "N", "Al", "N", "Al", "N", "Al", "N", "Al", "N", "Al", "N", "Al", "N", "Al", "N", "Al", "N", "Al", "N", "Al", "N", "Al", "N", "Al", "N", "Al", "N", "Al", "N", "Al", "N", "Al", "N", "Al", "N", "Al", "N", "Al", "N", "Al", "N", "Al", "N", "Al", "N", "Al", "N"], "positions_A": [[1.243, 6.204, 1.896], [3.374, 0.0, 1.906], [3.806, 1.555, 0.9], [0.463, 1.527, 0.763], [1.16, 4.67, 4.715], [3.056, 4.775, 4.8], [3.738, 0.0, 3.794], [0.558, 0.0, 3.861], [1.168, 3.102, 1.87], [3.28, 3.102, 1.731], [3.806, 4.649, 0.9], [0.463, 4.677, 0.763], [1.16, 1.534, 4.715], [3.056, 1.429, 4.8], [3.725, 3.102, 3.754], [0.587, 3.102, 3.875], [6.171, 0.0, 1.894], [8.058, 6.204, 1.918], [8.576, 1.539, 0.913], [5.687, 1.551, 0.892], [6.24, 4.666, 4.685], [8.084, 4.664, 4.696], [8.629, 0.0, 3.758], [5.623, 0.0, 3.754], [6.239, 3.102, 1.862], [8.114, 3.102, 1.897], [8.576, 4.665, 0.913], [5.687, 4.653, 0.892], [6.24, 1.538, 4.685], [8.084, 1.54, 4.696], [8.619, 3.102, 3.766], [5.829, 3.102, 3.72], [1.243, 3.102, 7.519], [3.374, 3.102, 7.53], [3.806, 4.657, 6.524], [0.463, 4.629, 6.387], [1.16, 1.568, 10.338], [3.056, 1.673, 10.424], [3.738, 3.102, 9.417], [0.558, 3.102, 9.484], [1.168, 6.204, 7.494], [3.28, 0.0, 7.355], [3.806, 1.547, 6.524], [0.463, 1.575, 6.387], [1.16, 4.636, 10.338], [3.056, 4.531, 10.424], [3.725, 0.0, 9.378], [0.587, 0.0, 9.499], [6.171, 3.102, 7.518], [8.058, 3.102, 7.542], [8.576, 4.641, 6.537], [5.687, 4.653, 6.516], [6.24, 1.564, 10.309], [8.084, 1.562, 10.319], [8.629, 3.102, 9.382], [5.623, 3.102, 9.378], [6.239, 0.0, 7.486], [8.114, 6.204, 7.521], [8.576, 1.563, 6.537], [5.687, 1.551, 6.516], [6.24, 4.64, 10.309], [8.084, 4.642, 10.32], [8.619, 6.204, 9.39], [5.829, 0.0, 9.344], [1.226, -0.0, 13.039], [3.123, -0.0, 13.039], [3.711, 1.551, 12.143], [0.638, 1.551, 12.143], [1.226, 4.653, 15.726], [3.123, 4.653, 15.725], [3.711, -0.0, 14.83], [0.638, -0.0, 14.83], [1.226, 3.102, 18.412], [3.123, 3.102, 18.412], [3.711, 4.653, 17.517], [0.638, 4.653, 17.517], [1.226, 1.551, 21.099], [3.123, 1.551, 21.099], [3.711, 3.102, 20.203], [0.638, 3.102, 20.203], [1.226, 3.102, 13.039], [3.123, 3.102, 13.039], [3.711, 4.653, 12.143], [0.638, 4.653, 12.143], [1.226, 1.551, 15.726], [3.123, 1.551, 15.725], [3.711, 3.102, 14.83], [0.638, 3.102, 14.83], [1.226, -0.0, 18.412], [3.123, -0.0, 18.412], [3.711, 1.551, 17.517], [0.638, 1.551, 17.517], [1.226, 4.653, 21.099], [3.123, 4.653, 21.099], [3.711, -0.0, 20.203], [0.638, -0.0, 20.203], [6.196, -0.0, 13.039], [8.093, -0.0, 13.039], [8.681, 1.551, 12.143], [5.608, 1.551, 12.143], [6.196, 4.653, 15.726], [8.093, 4.653, 15.725], [8.681, -0.0, 14.83], [5.608, -0.0, 14.83], [6.196, 3.102, 18.412], [8.093, 3.102, 18.412], [8.681, 4.653, 17.517], [5.608, 4.653, 17.517], [6.196, 1.551, 21.099], [8.093, 1.551, 21.099], [8.681, 3.102, 20.203], [5.608, 3.102, 20.203], [6.196, 3.102, 13.039], [8.093, 3.102, 13.039], [8.681, 4.653, 12.143], [5.608, 4.653, 12.143], [6.196, 1.551, 15.726], [8.093, 1.551, 15.725], [8.681, 3.102, 14.83], [5.608, 3.102, 14.83], [6.196, -0.0, 18.412], [8.093, -0.0, 18.412], [8.681, 1.551, 17.517], [5.608, 1.551, 17.517], [6.196, 4.653, 21.099], [8.093, 4.653, 21.099], [8.681, -0.0, 20.203], [5.608, -0.0, 20.203]]}, "superlattice_after_relaxing": {"cell_A": [[9.94, 0.0, 0.0], [0.0, 6.204, 0.0], [0.0, 0.0, 21.994]], "symbols": ["In", "N", "Al", "N", "Al", "N", "Al", "N", "In", "N", "Al", "N", "Al", "N", "In", "N", "Al", "N", "Al", "N", "Al", "N", "Al", "N", "Al", "N", "Al", "N", "Al", "N", "Al", "N", "In", "N", "Al", "N", "Al", "N", "Al", "N", "In", "N", "Al", "N", "Al", "N", "In", "N", "Al", "N", "Al", "N", "Al", "N", "Al", "N", "Al", "N", "Al", "N", "Al", "N", "Al", "N", "Al", "N", "Al", "N", "Al", "N", "Al", "N", "Al", "N", "Al", "N", "Al", "N", "Al", "N", "Al", "N", "Al", "N", "Al", "N", "Al", "N", "Al", "N", "Al", "N", "Al", "N", "Al", "N", "Al", "N", "Al", "N", "Al", "N", "Al", "N", "Al", "N", "Al", "N", "Al", "N", "Al", "N", "Al", "N", "Al", "N", "Al", "N", "Al", "N", "Al", "N", "Al", "N", "Al", "N", "Al", "N"], "positions_A": [[1.241, 6.204, 1.886], [3.372, -0.0, 1.926], [3.816, 1.53, 0.9], [0.48, 1.523, 0.715], [1.178, 4.67, 4.728], [3.072, 4.769, 4.798], [3.749, -0.0, 3.803], [0.574, 0.0, 3.868], [1.16, 3.102, 1.849], [3.272, 3.102, 1.686], [3.816, 4.674, 0.9], [0.48, 4.681, 0.715], [1.178, 1.534, 4.728], [3.072, 1.435, 4.798], [3.724, 3.102, 3.722], [0.607, 3.102, 3.876], [6.192, 0.0, 1.933], [8.084, 6.204, 1.944], [8.59, 1.535, 0.931], [5.697, 1.551, 0.956], [6.25, 4.664, 4.698], [8.098, 4.662, 4.709], [8.647, -0.0, 3.778], [5.636, 0.0, 3.778], [6.259, 3.102, 1.895], [8.141, 3.102, 1.917], [8.59, 4.668, 0.931], [5.697, 4.654, 0.956], [6.25, 1.54, 4.698], [8.098, 1.542, 4.709], [8.639, 3.102, 3.782], [5.833, 3.102, 3.742], [1.247, 3.102, 7.564], [3.376, 3.102, 7.519], [3.811, 4.657, 6.525], [0.486, 4.632, 6.411], [1.169, 1.575, 10.401], [3.049, 1.693, 10.386], [3.755, 3.102, 9.392], [0.547, 3.102, 9.542], [1.174, 6.204, 7.545], [3.285, -0.0, 7.366], [3.811, 1.547, 6.525], [0.486, 1.572, 6.411], [1.169, 4.629, 10.401], [3.049, 4.511, 10.386], [3.741, 0.0, 9.395], [0.583, 0.0, 9.573], [6.187, 3.102, 7.508], [8.076, 3.102, 7.54], [8.597, 4.642, 6.543], [5.695, 4.654, 6.522], [6.243, 1.566, 10.292], [8.105, 1.563, 10.317], [8.63, 3.102, 9.376], [5.644, 3.102, 9.356], [6.251, 0.0, 7.48], [8.131, 6.204, 7.524], [8.597, 1.561, 6.543], [5.695, 1.55, 6.522], [6.243, 4.638, 10.292], [8.105, 4.641, 10.317], [8.621, 6.204, 9.392], [5.849, 0.0, 9.332], [1.214, 0.0, 13.047], [3.117, -0.0, 13.015], [3.694, 1.575, 12.14], [0.617, 1.555, 12.183], [1.215, 4.653, 15.716], [3.116, 4.656, 15.723], [3.702, -0.0, 14.817], [0.627, 0.0, 14.828], [1.218, 3.102, 18.381], [3.119, 3.102, 18.417], [3.707, 4.653, 17.515], [0.627, 4.652, 17.494], [1.216, 1.543, 21.036], [3.128, 1.534, 21.125], [3.698, 3.102, 20.222], [0.639, 3.102, 20.154], [1.215, 3.102, 13.061], [3.113, 3.102, 13.066], [3.694, 4.629, 12.14], [0.617, 4.649, 12.183], [1.215, 1.551, 15.716], [3.116, 1.548, 15.723], [3.706, 3.102, 14.839], [0.621, 3.102, 14.836], [1.217, 0.0, 18.375], [3.117, -0.0, 18.406], [3.707, 1.551, 17.515], [0.627, 1.552, 17.494], [1.216, 4.661, 21.036], [3.128, 4.67, 21.125], [3.704, -0.0, 20.198], [0.632, 0.0, 20.141], [6.178, 0.0, 12.998], [8.073, -0.0, 13.013], [8.668, 1.555, 12.123], [5.595, 1.552, 12.079], [6.186, 4.654, 15.713], [8.079, 4.654, 15.715], [8.666, -0.0, 14.813], [5.598, 0.0, 14.801], [6.186, 3.102, 18.422], [8.082, 3.102, 18.416], [8.668, 4.653, 17.512], [5.602, 4.653, 17.512], [6.193, 1.55, 21.117], [8.063, 1.549, 21.105], [8.676, 3.102, 20.216], [5.59, 3.102, 20.223], [6.18, 3.102, 13.004], [8.071, 3.102, 13.02], [8.668, 4.649, 12.123], [5.595, 4.652, 12.079], [6.186, 1.55, 15.713], [8.079, 1.55, 15.715], [8.664, 3.102, 14.818], [5.601, 3.102, 14.807], [6.188, 0.0, 18.418], [8.081, -0.0, 18.412], [8.668, 1.551, 17.512], [5.602, 1.551, 17.512], [6.193, 4.654, 21.117], [8.063, 4.655, 21.105], [8.674, -0.0, 20.209], [5.594, 0.0, 20.217]]}, "run_times": ["r²SCAN+rVV10 relaxation of the 32-atom cell in our DFT code (32 atoms): 18 s on 16 vCPUs (Intel Xeon).", "HSE06 levels of the 32-atom cell in our DFT code (32 atoms): 40 s on 16 vCPUs (Intel Xeon).", "r²SCAN+rVV10 relaxation of a random cell of 256 atoms in our DFT code, 6 runs (256 atoms): 107 to 351 s each on 32 vCPUs (AMD EPYC, Intel Xeon).", "HSE06 levels of a random cell of 256 atoms in our DFT code, 6 runs (256 atoms): 84 to 233 s each on 32 vCPUs (AMD EPYC, Intel Xeon)."]}